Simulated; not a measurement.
{"formula": "BiO2", "space_group": "I4_1/amd", "property": "phonon spectrum", "method": {"name": "harmonic phonons by finite displacements in r²SCAN", "program": "Our DFT code for the forces and phonopy 4.13 for the interpolation, with our own scripts for the force constants and sums", "known_error": "In our tests of r²SCAN, 11 of 136 crystals with a measured structure had an imaginary mode, and in 7 crystals whose lowest mode was at 20i to 73i cm⁻¹, VASP's lay within 9 cm⁻¹ of it."}, "notes": ["The force constants are from frozen waves at 4 distinct wavevectors, on a superlattice that is at least 8 Å across.", "The electrons are smeared by 0.15 eV, which weakens any anomaly that comes from the Fermi surface.", "The zone's boundary is listed only where a wave doubles the cell.", "In a metal an imaginary mode can depend on the functional: in our test on a compound without moments, one of about 70i cm⁻¹ in r²SCAN was a real 75 in PBEsol.", "The k-points can move a metal's low modes far: in our tests a denser mesh raised one by half in one metal, and made a large imaginary one real in another.", "The dispersion's lines are in the reciprocal axes of the conventional cell, and run from Γ up to the wave that doubles the primitive cell. A point with * is interpolated, which is least sure for the lowest branches, and can make a real mode imaginary. On a superlattice under 10 Å across, a low mode with * can be off by half or more, as one was in our test of HfVGe.", "A negative frequency is an imaginary one.", "Wavevectors q are in the reciprocal axes of the conventional cell.", "The vibrations are calculated without spin–orbit coupling, which can shift them with such heavy atoms."], "caution": "Some of these results are doubtful; see the notes after them.", "structure": {"origin_choice": 2, "cell": {"a": 4.241, "c": 11.665}, "sites": [["Bi", "4a", 0, 0.75, 0.125], ["O", "8e", 0, 0.25, 0.0699]], "relaxed_in": "r²SCAN", "starting_structure": "a calculated one from the Alexandria database"}, "values": {"has_imaginary_modes": true, "most_imaginary_frequency_cm-1": -157, "most_imaginary_at": "Γ", "highest_frequency_cm-1": 494, "optical_frequencies_at_gamma_cm-1": [-157, 84, 84, 157, 157, 168, 214, 214, 288, 359, 359, 377, 410, 487, 487], "frequencies_at_zone_boundary_cm-1": {"q = (1/2, 0, 1/2)": [-105, 43, 89, 106, 119, 156, 171, 195, 195, 196, 229, 295, 330, 344, 348, 399, 434, 478], "q = (0, 0, 1)": [16, 16, 79, 79, 115, 115, 157, 157, 215, 215, 277, 277, 314, 314, 350, 350, 494, 494], "q = (1/2, 1/2, 0)": [81, 81, 123, 123, 153, 153, 157, 157, 182, 182, 270, 270, 293, 293, 336, 336, 452, 452]}, "dispersion_cm-1": {"(ζ, 0, 0)": {"ζ = 0": [-157, 0, 0, 0, 84, 84, 157, 157, 168, 214, 214, 288, 359, 359, 377, 410, 487, 487], "ζ = 1/4*": [-107, 27, 79, 84, 90, 128, 161, 170, 172, 211, 230, 285, 341, 354, 380, 398, 454, 482], "ζ = 1/2*": [-104, 43, 89, 107, 123, 156, 163, 195, 196, 201, 229, 306, 318, 345, 348, 401, 432, 478], "ζ = 3/4*": [38, 58, 80, 83, 92, 142, 170, 171, 210, 211, 227, 296, 312, 327, 348, 372, 475, 487], "ζ = 1": [16, 16, 79, 79, 115, 115, 157, 157, 215, 215, 277, 277, 314, 314, 350, 350, 494, 494]}, "(ζ, ζ, 0)": {"ζ = 0": [-157, 0, 0, 0, 84, 84, 157, 157, 168, 214, 214, 288, 359, 359, 377, 410, 487, 487], "ζ = 1/8*": [-108, -36, 44, 47, 100, 108, 151, 163, 176, 211, 225, 284, 344, 356, 386, 400, 463, 488], "ζ = 1/4*": [16, 72, 89, 101, 126, 150, 150, 155, 203, 215, 246, 279, 295, 336, 377, 400, 414, 483], "ζ = 3/8*": [66, 82, 120, 124, 131, 135, 167, 192, 193, 215, 252, 267, 282, 311, 338, 355, 437, 468], "ζ = 1/2": [81, 81, 123, 123, 153, 153, 157, 157, 182, 182, 270, 270, 293, 293, 336, 336, 452, 452]}, "(0, 0, ζ)": {"ζ = 0": [-157, 0, 0, 0, 84, 84, 157, 157, 168, 214, 214, 288, 359, 359, 377, 410, 487, 487], "ζ = 1/4*": [-134, 7, 7, 39, 83, 83, 157, 157, 170, 214, 214, 287, 358, 358, 371, 403, 488, 488], "ζ = 1/2*": [-37, 12, 12, 74, 81, 81, 157, 157, 181, 214, 214, 284, 353, 355, 355, 380, 491, 491], "ζ = 3/4*": [15, 15, 79, 79, 100, 108, 157, 157, 215, 215, 221, 287, 331, 344, 352, 352, 493, 493], "ζ = 1": [16, 16, 79, 79, 115, 115, 157, 157, 215, 215, 277, 277, 314, 314, 350, 350, 494, 494]}}, "density_of_states": {"bin_width_cm-1": 25, "percent_of_modes": [1, 3, 4, 8, 8, 6, 9, 7, 7, 5, 3, 5, 5, 7, 6, 3, 1, 3, 3, 5], "percent_imaginary": 2.9}, "mean_frequency_cm-1": null, "zero_point_energy_meV_per_atom": null, "vibrational_entropy_J_per_K_mol_atoms": null, "isochoric_heat_capacity_J_per_K_mol_atoms": null}, "ground_state": {"method": "r²SCAN", "program": "our DFT code", "energy_above_hull_meV_per_atom": 124, "magnetic_order": "none"}, "notes_on_the_results": {"notes": ["The imaginary modes weren't calculated again with more k-points, although too few can make one where the bands are steep.", "There are imaginary modes at 2 of the 4 wavevectors that were calculated. The lowest calculated mode is 157i cm⁻¹ at Γ. It has 100% of its kinetic energy on O, and moves the atoms mostly along c. O moves furthest. So the crystal, as calculated, would distort at 0 K, unless zero-point motion prevents it. Heat can make such a structure stable, which harmonic phonons can't show.", "The sums over the modes don't count as values, since they need every mode to be real. With every imaginary mode, which is 2.9% of all, taken as a real one of the same size, the sums over the zone give a mean frequency of 229 cm⁻¹, a zero-point energy of 42.6 meV per atom, and at 298 K an entropy of 28.9 and a heat capacity of 22.1 J/(K·mol of atoms).", "It's calculated as a metal, without LO–TO splitting, so if the real crystal has a gap, the top of each band of modes may be too low.", "The remaining notes are on the crystal's structure and ground state.", "The crystal lies 124 meV per atom above another structure of this formula, a measured one (COD 9009765) in space group C2/c.", "By the formula's charges, its Bi has a partly filled s shell, so in the real crystal those ions may split into two valences and open a gap. In our tests BaBiO₃, SrBiO₃ and BiO₂ were metals with one Bi site, but had gaps in lower forms with two."]}, "run_times": {"this_property": ["Our DFT code, r²SCAN single point (6 atoms, 1,152 k-points): 12 s on 4 vCPUs (AMD EPYC).", "Our DFT code, r²SCAN single point, 15 runs: from 16 s (6 atoms, 1,152 k-points) to 36 s (12 atoms, 576 k-points) on 16 vCPUs (AMD EPYC), summing to 6.6 min.", "phonopy, phonon spectrum and thermal properties from given force constants (6 atoms): 2 s on 4 vCPUs (AMD EPYC).", "phonopy, phonon density of states from given force constants (6 atoms): 2 s on 4 vCPUs (AMD EPYC).", "phonopy, phonon dispersion from given force constants (6 atoms): 2 s on 4 vCPUs (AMD EPYC).", "Together these used 1.8 vCPU-hours."]}}